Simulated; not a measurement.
{"formula": "Rb2KMoF6", "space_group": "Fm-3m", "property": "lattice thermal conductivity", "of": {"temperature_K": 300}, "method": {"name": "harmonic phonons by finite displacements in r²SCAN+U", "program": "Our DFT code for the forces and phonopy 4.13 for the interpolation, with our own scripts for the force constants and sums", "known_error": "In our tests of r²SCAN, 11 of 136 crystals with a measured structure had an imaginary mode, and in 7 crystals whose lowest mode was at 20i to 73i cm⁻¹, VASP's lay within 9 cm⁻¹ of it."}, "notes": ["The remaining notes are on the crystal's structure and ground state.", "A real form can lie above another if it is made at high pressure or temperature. DFT can also misrank two forms, as r²SCAN puts rutile above anatase, and hcp Co above bcc.", "The gap in r²SCAN+U may be too narrow, but a U on Mo or W can also open a gap in a crystal that is really a metal.", "r²SCAN+U can choose the wrong magnetic order, or give one to a crystal that really has none."], "caution": "Some of these results are doubtful; see the notes after them.", "values": {"conductivity_W_per_m_K": null}, "structure": {"cell": {"a": 9.083}, "sites": [["Rb", "8c", 0.25, 0.25, 0.25], ["K", "4a", 0, 0, 0], ["Mo", "4b", 0.5, 0.5, 0.5], ["F", "24e", 0.2735, 0, 0]], "relaxed_in": "r²SCAN+U (U = 2.7 eV on Mo)", "starting_structure": "a calculated one from the Materials Project"}, "ground_state": {"method": "r²SCAN+U", "program": "our DFT code", "energy_above_hull_meV_per_atom": 12, "magnetic_order": "ferromagnetic", "kind_of_order_is_decided_in_this_method": false}, "notes_on_the_results": {"notes": ["No conductivity was calculated, since the Boltzmann equation needs every phonon to be real.", "There are imaginary modes at 6 of the 6 wavevectors that were calculated. The lowest calculated mode is 77i cm⁻¹ at Γ. It has 100% of its kinetic energy on F. F moves furthest. So the crystal would distort at 0 K, unless zero-point motion prevents it. Heat can make such a structure stable, which harmonic phonons can't show.", "The remaining notes are on the crystal's structure and ground state.", "The crystal lies 12 meV per atom above another structure of this formula, one from our own calculations in space group I4/m.", "The magnetic order is undecided, since the lowest states are too close to rank with confidence.", "The gap depends on the order: in r²SCAN+U and on the same k-points, another state, with opposed spins and no net moment, has a gap that is 0.08 eV wider."]}, "run_times": {"this_property": ["Our DFT code, r²SCAN+U single point, 5 runs (10 atoms, 4×4×4 k-mesh, spin-polarised): 12 to 30 s each on 4 vCPUs (AMD EPYC), summing to 2.0 min.", "Our DFT code, r²SCAN+U single point, 20 runs (spin-polarised): from 14 s (20 atoms, 32 k-points) to 47 s (40 atoms, 16 k-points) on 16 vCPUs (AMD EPYC), summing to 9.1 min.", "Our DFT code, PBEsol+U single point, 2 runs (10 atoms, spin-polarised): 8 s (4×4×4 k-mesh) and 10 s (6×6×6 k-mesh) on 4 vCPUs (AMD EPYC).", "Our DFT code, PBEsol+U relaxation (10 atoms, 4×4×4 k-mesh, spin-polarised, 5 steps): 13 s on 4 vCPUs (AMD EPYC).", "Our DFT code, PBEsol+U single point with band energies, 2 runs (10 atoms, 6×6×6 k-mesh, spin-polarised): 9 s (bands at 12 k-points) and 15 s (bands at 32 k-points) on 4 vCPUs (AMD EPYC).", "Our DFT code, PBEsol+U DFPT permittivity and Born charges with their ground state (10 atoms, 4×4×4 k-mesh, further k-points of its own for the field's response, spin-polarised): 33 s on 4 vCPUs (AMD EPYC).", "phonopy, phonon spectrum and thermal properties from given force constants (10 atoms): 3 s on 4 vCPUs (Intel Xeon).", "phonopy, phonon density of states from given force constants (10 atoms): 5 s on 4 vCPUs (Intel Xeon).", "Together these used 2.7 vCPU-hours."]}}